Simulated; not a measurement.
{"formula": "IrTe2", "space_group": "C2/m", "property": "electron–phonon coupling and superconductivity", "method": {"name": "Harmonic phonons and their coupling to the electrons by linear response in PBEsol, with spin–orbit coupling, and then the isotropic Eliashberg equations, with an assumed μ* of 0.13, the conventional value (arXiv:cond-mat/9604124), which we take at the phonons' root mean square energy", "program": "dft", "known_error": "In our tests on 11 heavy superconductors it gave 0.4 to 3.4 times the measured transition temperatures, and typically 0.8 times."}, "notes": ["The mesh of phonons stands for a supercell 12 Å wide. The electrons' smearing of 0.4 eV, with which the phonons were calculated, can hide a weak charge-density wave. For the sums over the Fermi surface, the phonons and their coupling were interpolated onto a much denser mesh.", "A transition temperature of zero means that none was found down to 0.1 K.", "It's in PBEsol since we don't run r²SCAN's linear response with spin–orbit coupling."], "caution": "Some of these results are doubtful; see the notes after them.", "values": {"electron_phonon_coupling_lambda": 0.11, "lambda_by_the_element_that_moves": {"Ir": 0.04, "Te": 0.07}, "three_lowest_branches_share_of_lambda_percent": 18, "most_strongly_coupled_share_of_the_zone_that_gives_half_of_lambda_percent": 37, "superconducting_temperature_K": 0.0, "superconducting_temperature_at_other_mu_star_K": {"0.10": 0, "0.16": 0}, "superconducting_temperature_anisotropic_K": 0.0, "sommerfeld_coefficient_with_phonon_enhancement_mJ_per_K2_per_mol_of_formula_units": 1.4, "states_of_both_spins_at_fermi_level_per_eV_per_atom": 0.17, "plasma_energy_eV": 2.1, "root_mean_square_fermi_speed_1e6_m_per_s": 0.47, "coupling_weighted_logarithmic_mean_phonon_energy_meV": 14, "coupling_weighted_root_mean_square_phonon_energy_meV": 16, "lambda_times_mean_square_phonon_energy_meV2": 28, "phonon_energy_below_which_half_of_lambda_lies_meV": 14, "highest_phonon_energy_meV": 26}, "measured": ["The measured Sommerfeld coefficient is 1.8 mJ/K² per mole of formula units, at low temperatures, from the heat capacity, on a polycrystal (Li et al., arXiv:1505.06124, 2015).", "A measured coefficient includes the enhancement of the electrons' mass by phonons and by spin fluctuations.", "Measured: Sommerfeld coefficient 0.6 mJ/(K² mol of atoms) (at low temperatures, from the heat capacity, on a polycrystal).", "Measured on IrTe2 (P-3m1): plasma energy 4.84 eV (single crystal, in the basal plane, 300 K, reflectance).", "Measured on IrTe2 (P-3m1): plasma energy 4.84 eV (roughly, in the basal plane, at 300 K, by optical reflectance, on a single crystal)."], "structure": {"cell": {"a": 20.057, "b": 4.028, "c": 5.405, "beta": 90.35}, "sites": [["Ir", "2a", 0, 0, 0], ["Ir", "4i", 0.3406, 0, 0.5025], ["Te", "4i", 0.1209, 0, 0.2132], ["Te", "4i", 0.2193, 0, 0.7376], ["Te", "4i", 0.4558, 0, 0.2785]], "relaxed_in": "r²SCAN", "starting_structure": "a calculated one from the Materials Project"}, "ground_state": {"method": "r²SCAN", "program": "dft", "energy_above_hull_meV_per_atom": 0, "magnetic_order": "none"}, "notes_on_the_results": {"notes": ["The values aren't for the structure given, but for the one to which it relaxes again in PBEsol without spin–orbit coupling, where its volume is 2.8% smaller and its cell's proportions change by 2%.", "With an eighth of the points on the mesh for the Fermi surface, λ comes out within 1%. The full mesh's density of states is within 3% of the converged one. The phonons' own mesh wasn't refined. The phonons were calculated directly at none of the wavevectors that would double the primitive cell, so an instability there could be missed."]}, "run_times": {"this_property": ["PBEsol single point, 2 runs (9 atoms): 8 s (48 k-points) and 40 s (450 k-points) on 4 vCPUs (Intel Xeon).", "PBEsol relaxation (9 atoms, 200 k-points, 8 steps): 18 s on 16 vCPUs (Intel Xeon).", "PBEsol+SOC DFPT electron–phonon coupling with its ground state, Boltzmann resistivity and Eliashberg equations (9 atoms, 243 k-points, 9-point q-mesh, 4,608-point fine k- and q-mesh): 2.9 h on 60 vCPUs (Intel Xeon).", "Together these used 171 vCPU-hours."]}}